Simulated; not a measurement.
{"formula": "NaScSeS", "space_group": "R3m", "property": "band gap", "method": {"name": "HSE06, without phonons or spin–orbit coupling, but for the values that name the coupling", "program": "dft", "known_error": "In our tests on 150 semiconductors to which it gave 1 to 4 eV, HSE06 missed the measured gap by 0.3 eV on average, and was up to about 1 eV too narrow in ionic ones."}, "notes": ["The change that spin–orbit coupling makes to the gap is from HSE06 made self-consistent with it.", "In our tests on 16 gaps under 4 eV, HSE06 with the coupling was 0.2 eV narrower than measured on average, and it can be 1 eV narrower in an ionic crystal.", "Coordinates of k are in the reciprocal axes of the conventional cell."], "values": {"band_gap_eV": 2.34, "gap_type": "indirect", "valence_top_at": "Γ", "conduction_bottom_at": "zone-boundary point k = (0, 0.5, 1)", "least_direct_gap_eV": 3.22, "least_direct_gap_at": "Γ", "band_gap_with_spin_orbit_eV": 2.22, "least_direct_gap_with_spin_orbit_eV": 3.1}, "structure": {"cell": {"a": 3.842, "c": 20.189}, "sites": [["Na", "3a", 0, 0, 0], ["Sc", "3a", 0, 0, 0.493], ["Se", "3a", 0, 0, 0.2365], ["S", "3a", 0, 0, 0.7576]], "relaxed_in": "r²SCAN", "starting_structure": "a calculated one from the Open Quantum Materials Database"}, "ground_state": {"method": "r²SCAN", "program": "dft", "energy_above_hull_meV_per_atom": 7, "band_gap_eV": 1.74, "magnetic_order": "none"}, "run_times": {"this_property": ["HSE06 single point with band energies (4 atoms, 108 k-points, bands at 3 k-points): 10 s on 16 vCPUs (Intel Xeon).", "r²SCAN+SOC single point with band energies (4 atoms, 75 k-points, with a search for the band edges over many further k-points): 14 s on 4 vCPUs (Intel Xeon).", "HSE06+SOC single point (4 atoms, 108 k-points): 34 s on 16 vCPUs (Intel Xeon).", "Together these used 13 vCPU-minutes."]}}